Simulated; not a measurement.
{"series": "A free film of a compound in the phase rutile (P4₂/mnm) with (110) faces, 4 layers of cations thick, in a 2×1 cell, at its crystal's own lattice, with 1 × (H2O taken up) on each face of the cell", "what_changes": "the compound", "about": "These values are gathered from the members' own records, and the series may have further members that aren't given here. A pair of members is compared in the methods that have both. The methods disagree on it if two put it in opposite orders, each by more than any stated margin, and it's otherwise too close to tell if one is within that margin. Signs are counted likewise. A percentage is null where the mean size is within the margin. Agreement between methods doesn't show that they're right.", "quantities": [{"quantity": "the mean surface energy of its two faces, against free H2O at 0 K, in J/m²", "methods_and_checks": ["Single points, in VASP unless another code is named, on r²SCAN+rVV10 structures that the learned potential PET-MAD searched, at 0 K with static nuclei. One-shot HSE06 is HSE06's energy and levels on r²SCAN+rVV10's orbitals, without self-consistency. r²SCAN+rVV10's adsorption energies of water, with no vibrations, against 10 heats measured on oxides' powders: 39% off on average (our mark is 25%), and 10 are too large in size; the changes between them are 59% off (mark 50%), and 26 of 33 go the right way. This missed our marks. r²SCAN+rVV10's adsorption energies of water and ammonia, with no vibrations, against 6 from thermal desorption off single faces of TiO2 and MgO: 24% off on average (our mark is 25%), and 5 are too large in size; the changes between them are 40% off (mark 50%), and 6 of 6 go the right way. This met our marks. r²SCAN+rVV10's surface energies with water, against 7 measured on powders: 62% off on average (our mark is 25%), and 0 are too large in size; the changes between them are 92% off (mark 50%), and 13 of 17 go the right way. This missed our marks. A search with twice the effort, from another seed, found a lower form, by over 0.02 J/m², in 3 of 34 films with an ending or moved ions that keep their phase. The largest gain was 0.09 J/m², or 8% of their mean surface energy. The records give the forms so found, but a film with no such start may have missed as much."], "members": [{"member": "TiO2", "r²SCAN+rVV10": 0.411, "r²SCAN": 0.24, "PBEsol": 0.175, "LDA": 0.27, "one-shot HSE06": 0.183, "HSE06": 0.192}, {"member": "GeO2", "r²SCAN+rVV10": 0.714, "r²SCAN": 0.525, "PBEsol": 0.409, "LDA": 0.489, "one-shot HSE06": 0.475}], "agreement": {"margin": 0.02, "all methods": {"on_each_member's_sign": {"agree": 2, "disagree": 0}, "on_each_pair's_order": {"agree": 1, "disagree": 0}}, "r²SCAN against r²SCAN+rVV10": {"on_each_member's_sign": {"agree": 2, "disagree": 0}, "on_each_pair's_order": {"agree": 1, "disagree": 0}, "mean_difference": -0.18, "mean_absolute_difference_as_percent_of_the_mean_size": 32.0, "mean_absolute_difference_in_changes_between_members_as_percent_of_their_mean_size": 5.9}, "PBEsol against r²SCAN+rVV10": {"on_each_member's_sign": {"agree": 2, "disagree": 0}, "on_each_pair's_order": {"agree": 1, "disagree": 0}, "mean_difference": -0.27, "mean_absolute_difference_as_percent_of_the_mean_size": 48.1, "mean_absolute_difference_in_changes_between_members_as_percent_of_their_mean_size": 22.8}, "LDA against r²SCAN+rVV10": {"on_each_member's_sign": {"agree": 2, "disagree": 0}, "on_each_pair's_order": {"agree": 1, "disagree": 0}, "mean_difference": -0.183, "mean_absolute_difference_as_percent_of_the_mean_size": 32.5, "mean_absolute_difference_in_changes_between_members_as_percent_of_their_mean_size": 27.7}, "one-shot HSE06 against r²SCAN+rVV10": {"on_each_member's_sign": {"agree": 2, "disagree": 0}, "on_each_pair's_order": {"agree": 1, "disagree": 0}, "mean_difference": -0.233, "mean_absolute_difference_as_percent_of_the_mean_size": 41.5, "mean_absolute_difference_in_changes_between_members_as_percent_of_their_mean_size": 3.6}}}, {"quantity": "the film's energy over the compound's usual crystal, against free H2O at 0 K, in meV per cation", "methods_and_checks": ["Single points, in VASP unless another code is named, on r²SCAN+rVV10 structures that the learned potential PET-MAD searched, at 0 K with static nuclei. One-shot HSE06 is HSE06's energy and levels on r²SCAN+rVV10's orbitals, without self-consistency. r²SCAN+rVV10's adsorption energies of water, with no vibrations, against 10 heats measured on oxides' powders: 39% off on average (our mark is 25%), and 10 are too large in size; the changes between them are 59% off (mark 50%), and 26 of 33 go the right way. This missed our marks. r²SCAN+rVV10's adsorption energies of water and ammonia, with no vibrations, against 6 from thermal desorption off single faces of TiO2 and MgO: 24% off on average (our mark is 25%), and 5 are too large in size; the changes between them are 40% off (mark 50%), and 6 of 6 go the right way. This met our marks. r²SCAN+rVV10's surface energies with water, against 7 measured on powders: 62% off on average (our mark is 25%), and 0 are too large in size; the changes between them are 92% off (mark 50%), and 13 of 17 go the right way. This missed our marks. A search with twice the effort, from another seed, found a lower form, by over 0.02 J/m², in 3 of 34 films with an ending or moved ions that keep their phase. The largest gain was 0.09 J/m², or 8% of their mean surface energy. The records give the forms so found, but a film with no such start may have missed as much."], "members": [{"member": "TiO2", "r²SCAN+rVV10": 122.7, "r²SCAN": 71.6, "PBEsol": 52.3, "LDA": 80.7, "one-shot HSE06": 54.5, "HSE06": 57.2}, {"member": "GeO2", "r²SCAN+rVV10": 199.4, "r²SCAN": 146.8, "PBEsol": 114.3, "LDA": 136.5, "one-shot HSE06": 132.6}], "agreement": {"margin": 3.0, "all methods": {"on_each_member's_sign": {"agree": 2, "disagree": 0}, "on_each_pair's_order": {"agree": 1, "disagree": 0}}, "r²SCAN against r²SCAN+rVV10": {"on_each_member's_sign": {"agree": 2, "disagree": 0}, "on_each_pair's_order": {"agree": 1, "disagree": 0}, "mean_difference": -51.9, "mean_absolute_difference_as_percent_of_the_mean_size": 32.2, "mean_absolute_difference_in_changes_between_members_as_percent_of_their_mean_size": 2.0}, "PBEsol against r²SCAN+rVV10": {"on_each_member's_sign": {"agree": 2, "disagree": 0}, "on_each_pair's_order": {"agree": 1, "disagree": 0}, "mean_difference": -77.8, "mean_absolute_difference_as_percent_of_the_mean_size": 48.3, "mean_absolute_difference_in_changes_between_members_as_percent_of_their_mean_size": 19.2}, "LDA against r²SCAN+rVV10": {"on_each_member's_sign": {"agree": 2, "disagree": 0}, "on_each_pair's_order": {"agree": 1, "disagree": 0}, "mean_difference": -52.5, "mean_absolute_difference_as_percent_of_the_mean_size": 32.6, "mean_absolute_difference_in_changes_between_members_as_percent_of_their_mean_size": 27.2}, "one-shot HSE06 against r²SCAN+rVV10": {"on_each_member's_sign": {"agree": 2, "disagree": 0}, "on_each_pair's_order": {"agree": 1, "disagree": 0}, "mean_difference": -67.5, "mean_absolute_difference_as_percent_of_the_mean_size": 41.9, "mean_absolute_difference_in_changes_between_members_as_percent_of_their_mean_size": 1.8}}}, {"quantity": "the film's gap, in eV", "methods_and_checks": ["Single points, in VASP unless another code is named, on r²SCAN+rVV10 structures that the learned potential PET-MAD searched, at 0 K with static nuclei. One-shot HSE06 is HSE06's energy and levels on r²SCAN+rVV10's orbitals, without self-consistency. The crystals' ionisation energies in HSE06, one-shot or self-consistent, against 9 from photoemission on oxides and GaN: 7% off on average (our mark is 10%), and 3 are too large in size; the changes between them are 71% off (mark 50%), and 24 of 27 go the right way. This missed our marks. A search with twice the effort, from another seed, found a lower form, by over 0.02 J/m², in 3 of 34 films with an ending or moved ions that keep their phase. The largest gain was 0.09 J/m², or 8% of their mean surface energy. The records give the forms so found, but a film with no such start may have missed as much. With hydrogen on the faces, the levels depend on which of several nearly tied arrangements is lowest. In 33 of our first 94 watered films with several forms, those within 0.1 eV of each other differed by over 0.5 eV in the vacuum's step, and by up to 1.9 eV, or 30% of an ionisation energy. One-shot gaps are wider than self-consistent ones by 10% in TiO2, 32% in CeO2, and within 5% of them in our other compounds that had both."], "members": [{"member": "TiO2", "r²SCAN+rVV10": 2.47, "one-shot HSE06": 4.07, "HSE06": 3.65}, {"member": "GeO2", "r²SCAN+rVV10": 2.52, "one-shot HSE06": 3.74}], "agreement": {"margin": 0.05, "all methods": {"on_each_member's_sign": {"agree": 2, "disagree": 0}, "on_each_pair's_order": {"agree": 0, "disagree": 0, "too_close_to_tell": 1}}, "one-shot HSE06 against r²SCAN+rVV10": {"on_each_member's_sign": {"agree": 2, "disagree": 0}, "on_each_pair's_order": {"agree": 0, "disagree": 0, "too_close_to_tell": 1}, "mean_difference": 1.41, "mean_absolute_difference_as_percent_of_the_mean_size": 56.5, "mean_absolute_difference_in_changes_between_members_as_percent_of_their_mean_size": null}}}, {"quantity": "the crystal's ionisation energy through the film's faces, as their mean, in eV", "methods_and_checks": ["Single points, in VASP unless another code is named, on r²SCAN+rVV10 structures that the learned potential PET-MAD searched, at 0 K with static nuclei. One-shot HSE06 is HSE06's energy and levels on r²SCAN+rVV10's orbitals, without self-consistency. The crystals' ionisation energies in HSE06, one-shot or self-consistent, against 9 from photoemission on oxides and GaN: 7% off on average (our mark is 10%), and 3 are too large in size; the changes between them are 71% off (mark 50%), and 24 of 27 go the right way. This missed our marks. A search with twice the effort, from another seed, found a lower form, by over 0.02 J/m², in 3 of 34 films with an ending or moved ions that keep their phase. The largest gain was 0.09 J/m², or 8% of their mean surface energy. The records give the forms so found, but a film with no such start may have missed as much. With hydrogen on the faces, the levels depend on which of several nearly tied arrangements is lowest. In 33 of our first 94 watered films with several forms, those within 0.1 eV of each other differed by over 0.5 eV in the vacuum's step, and by up to 1.9 eV, or 30% of an ionisation energy. One-shot gaps are wider than self-consistent ones by 10% in TiO2, 32% in CeO2, and within 5% of them in our other compounds that had both."], "members": [{"member": "TiO2", "r²SCAN+rVV10": 6.35, "one-shot HSE06": 7.03, "HSE06": 7.07}, {"member": "GeO2", "r²SCAN+rVV10": 7.37, "one-shot HSE06": 8.27}], "agreement": {"margin": 0.05, "all methods": {"on_each_member's_sign": {"agree": 2, "disagree": 0}, "on_each_pair's_order": {"agree": 1, "disagree": 0}}, "one-shot HSE06 against r²SCAN+rVV10": {"on_each_member's_sign": {"agree": 2, "disagree": 0}, "on_each_pair's_order": {"agree": 1, "disagree": 0}, "mean_difference": 0.79, "mean_absolute_difference_as_percent_of_the_mean_size": 11.5, "mean_absolute_difference_in_changes_between_members_as_percent_of_their_mean_size": 21.6}}}, {"quantity": "the energy of the change from the bare film, against free H2O at 0 K, in eV for each (H2O taken up)", "methods_and_checks": ["Single points, in VASP unless another code is named, on r²SCAN+rVV10 structures that the learned potential PET-MAD searched, at 0 K with static nuclei. One-shot HSE06 is HSE06's energy and levels on r²SCAN+rVV10's orbitals, without self-consistency. r²SCAN+rVV10's adsorption energies of water, with no vibrations, against 10 heats measured on oxides' powders: 39% off on average (our mark is 25%), and 10 are too large in size; the changes between them are 59% off (mark 50%), and 26 of 33 go the right way. This missed our marks. r²SCAN+rVV10's adsorption energies of water and ammonia, with no vibrations, against 6 from thermal desorption off single faces of TiO2 and MgO: 24% off on average (our mark is 25%), and 5 are too large in size; the changes between them are 40% off (mark 50%), and 6 of 6 go the right way. This met our marks. r²SCAN+rVV10's surface energies with water, against 7 measured on powders: 62% off on average (our mark is 25%), and 0 are too large in size; the changes between them are 92% off (mark 50%), and 13 of 17 go the right way. This missed our marks. A search with twice the effort, from another seed, found a lower form, by over 0.02 J/m², in 3 of 34 films with an ending or moved ions that keep their phase. The largest gain was 0.09 J/m², or 8% of their mean surface energy. The records give the forms so found, but a film with no such start may have missed as much."], "members": [{"member": "TiO2", "r²SCAN+rVV10": -1.009, "r²SCAN": -0.854, "PBEsol": -0.832, "LDA": -1.195, "one-shot HSE06": -0.669, "HSE06": -0.683}, {"member": "GeO2", "r²SCAN+rVV10": -1.585, "r²SCAN": -1.412, "PBEsol": -1.318, "LDA": -1.761, "one-shot HSE06": -1.234}], "agreement": {"margin": 0.03, "all methods": {"on_each_member's_sign": {"agree": 2, "disagree": 0}, "on_each_pair's_order": {"agree": 1, "disagree": 0}}, "r²SCAN against r²SCAN+rVV10": {"on_each_member's_sign": {"agree": 2, "disagree": 0}, "on_each_pair's_order": {"agree": 1, "disagree": 0}, "mean_difference": 0.164, "mean_absolute_difference_as_percent_of_the_mean_size": 12.6, "mean_absolute_difference_in_changes_between_members_as_percent_of_their_mean_size": 3.1}, "PBEsol against r²SCAN+rVV10": {"on_each_member's_sign": {"agree": 2, "disagree": 0}, "on_each_pair's_order": {"agree": 1, "disagree": 0}, "mean_difference": 0.222, "mean_absolute_difference_as_percent_of_the_mean_size": 17.1, "mean_absolute_difference_in_changes_between_members_as_percent_of_their_mean_size": 15.6}, "LDA against r²SCAN+rVV10": {"on_each_member's_sign": {"agree": 2, "disagree": 0}, "on_each_pair's_order": {"agree": 1, "disagree": 0}, "mean_difference": -0.181, "mean_absolute_difference_as_percent_of_the_mean_size": 14.0, "mean_absolute_difference_in_changes_between_members_as_percent_of_their_mean_size": 1.7}, "one-shot HSE06 against r²SCAN+rVV10": {"on_each_member's_sign": {"agree": 2, "disagree": 0}, "on_each_pair's_order": {"agree": 1, "disagree": 0}, "mean_difference": 0.345, "mean_absolute_difference_as_percent_of_the_mean_size": 26.6, "mean_absolute_difference_in_changes_between_members_as_percent_of_their_mean_size": 1.9}}}, {"quantity": "the mean surface stress, in N/m", "methods_and_checks": ["Single points, in VASP unless another code is named, on r²SCAN+rVV10 structures that the learned potential PET-MAD searched, at 0 K with static nuclei. One-shot HSE06 is HSE06's energy and levels on r²SCAN+rVV10's orbitals, without self-consistency. It hasn't been checked against measurements. A search with twice the effort, from another seed, found a lower form, by over 0.02 J/m², in 3 of 34 films with an ending or moved ions that keep their phase. The largest gain was 0.09 J/m², or 8% of their mean surface energy. The records give the forms so found, but a film with no such start may have missed as much."], "members": [{"member": "TiO2", "r²SCAN+rVV10": 1.58}, {"member": "GeO2", "r²SCAN+rVV10": 1.16}]}]}